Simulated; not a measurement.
{"title": "F₂ breaking the Si–Si back bond of (*Si)₂SiF₂, on Si(111), with one H on each top Si atom (after 1 HF)", "sort": "cleavage of a back bond", "process": "chemical etching, by neutral molecules or atoms in a vacuum, with no ions, light or solvent", "equation": "(*Si)₂SiF₂ + F₂(g) → (*Si)SiF₃ + *SiF", "notation": "A star marks an atom that is bound to the rest of the solid, a dot a dangling bond, and (g) one molecule or atom in the gas.", "surface": "Si(111), with one H on each top Si atom. On the reacting Si atom, F took the place of H. The surface had already been through (*Si)₃SiF + HF(g) → (*Si)₂SiF₂ + *SiH. Each earlier step gave the lowest such product that a search found, whatever its barrier.", "molecules": ["F₂, fluorine"], "series": [{"series": "A molecule breaks one of a surface atom's bonds (the proton's relay: none; the surface: Si(111), with one H on each top Si atom; the site: 1; the bond: to *Si (a back bond); the atom's end groups: F₂; the atom's bonds to the solid: 2; the earlier steps: 1 × HF)", "what_changes": "the etchant", "here": "F₂"}, {"series": "A molecule breaks one of a surface atom's bonds (the etchant: F₂; the proton's relay: none; the atom's end groups: F₂; the atom's bonds to the solid: 2; the earlier steps: 1 × HF; the kind of bond: one to the solid)", "what_changes": "the surface and its site, and where an atom has unlike bonds the one that breaks", "here": "Si(111), with one H on each top Si atom; site 1; (*Si)₂SiF₂; bond to *Si (a back bond)"}, {"series": "A molecule breaks one of a surface atom's bonds (the etchant: F₂; the proton's relay: none; the surface: Si(111), with one H on each top Si atom; the site: 1; the atom's end groups at first: F; the kind of bond: one to the solid; the earlier steps' gas: HF)", "what_changes": "the number of earlier steps on that atom", "here": "1, (*Si)₂SiF₂, bond to *Si (a back bond)"}, {"series": "A molecule breaks one of a surface atom's bonds (the etchant: X₂; the proton's relay: none; the surface: Si(111), with one H on each top Si atom; the site: 1; the bond: to *Si (a back bond); the atom's end groups: X₂; the atom's bonds to the solid: 2; the earlier steps: 1 × HX)", "what_changes": "the halogen X", "here": "F"}], "method": {"slab": "The slab was cut from the bulk crystal, with 3 bilayers and an H-capped back. The lowest bilayer and its H are held. For this record DFT relaxed all but the 27 held atoms of the slab's 74 (Si₅₄H₁₈F₂), in a periodic cell of 11.53 by 11.53 Å at 120° (1.15 nm²) that is 25 Å high.", "dft": "Plane-wave PAW DFT, with a cutoff of 570 eV (around which the plane waves fade out), a 2×2 mesh of k-points shifted from Γ by 0.5 and 0.5 of a step, Gaussian smearing of 0.01 eV and a dipole correction. Each gas is one molecule in a box, at the same cutoff. Structures were converged on r²SCAN+rVV10's own forces, to 0.03 eV/Å unless a doubt says otherwise, by our optimiser, in which a learned potential only chooses the next point. Each energy is then a single point with a search for lower electronic states, magnetic ones included. The values in HSE06-D3(BJ), rev-vdW-DF2, RPBE and ωB97M-V are such single points on r²SCAN+rVV10's structures, and not those methods' own minima or saddles. RPBE has no dispersion term, so can put a state that dispersion binds, as it does a large adsorbed molecule, far too high.", "search": "Paths were searched with the potential PET-MAD (PET-MAD-S 1.6, learned from r²SCAN without spin), with D3(BJ) added. From 2 choices of reacting atoms it relaxed 80 poses with the bonds half made, tried to climb from 9 of them to saddles, and drove the bonds from 26 other starts, and found 0 paths. A path, or another reaction altogether, may exist. Beside those counts, a second search from 29 new starts, with another learned potential, offered DFT no further path. Paths that begin after some other reaction were refused. That was so for 24 of the first search's tries, so another reaction may come first. Products with no other broken bond were also sought from every side of the bond. A further try sought open lines along which to lead the etchant to the bond, but none looked promising in PET-MAD, so DFT followed none.", "zero_point_terms": "They are harmonic, from the vibrations of 13 atoms at and around the reacting bonds, with all the others held.", "warnings": "The optimiser's points go through the program's interface for dynamics, which can warn of a trajectory's energy whenever the search jumps to an unrelated structure. A real change of electronic state at a given structure shows against its single point, and is then listed as a doubt."}, "known_errors": ["Where 17 saddles from the same search were set against experiments, mostly for small molecules on silicon and metals, r²SCAN+rVV10's energy from the gas was off by 0.38 eV on average (70% of their mean size), and too low in 16. Against seven measured activation energies of eliminations from silanes, halodisilanes and germanes in the gas, r²SCAN+rVV10 with zero-point terms was off by 0.18 eV on average (8%), and missed our mark on the changes between like reactions (0.28 eV off, or about 100% of their mean size). On those molecules ωB97M-V (7%) and CCSD(T) (5%) met our marks. The highest step of one atom's removal didn't predict the measured activation energies of eight whole etches of Si and SiO₂, and missed our mark. Three of those, all by halogens or their atoms, had a stage for which no path to a stable product was found, and the other five were off by 0.8 eV on average (about 80%).", "In a random 44 steps with a whole barrier, a harder search from another seed moved that by a mean 0.04 eV (3%), and lowered no highest saddle by over 0.05 eV, but in two it found only a barrier 0.3 or 0.5 eV (5 or 48%) higher. Of eight with a partial or stray path, it lowered one by 1.05 eV (75% of those barriers' mean). Of 11 with no barrier, it gave a saddle in one. ", "Energies are electronic ones, extrapolated to no smearing, with no zero-point, thermal or entropy terms and no spin–orbit coupling. They hold for this slab and coverage, and the slab's size wasn't varied for this case.", "A surface that earlier steps prepared may not be in its lowest form. "], "doubts": ["In this step both of the molecule's halves form new bonds. A step in which one atom is taken and the rest escapes as a radical wasn't searched, and may be easier.", "Some of these results are doubtful; see the notes after them."], "reacting_bonds": {"mechanism_searched": "The reacting Si atom gains F, and the Si atom from which it parts gains F.", "where_the_product's_search_began": "directly", "bonds_to_form": ["Si46–F75", "Si43–F76"], "bonds_to_break": ["F75–F76", "Si46–Si43"]}, "outcome": "No path for this step was found, so the barrier is unknown. The search ended thus: “The search with the potential found no path.” The product is the lowest that a separate search with the potential found, relaxed by DFT. That was the first search's, and a lower one was then found. But a freer search for the etchant's first reaction there, which has a record of its own, did find a path on which this bond parts.", "values": [{"quantity": "barrier", "definition": "No path was found.", "eV": null}, {"quantity": "reaction energy, with further reactions", "definition": "The energy of the surface after the step less that of the reactants apart. It's negative where the step releases energy. It isn't that of the equation as written, since other bonds have changed too (in the surface after the step, Si28–Si43 parted).", "eV": {"r²SCAN+rVV10": -5.92, "HSE06-D3(BJ)": -5.65, "rev-vdW-DF2": -5.62, "RPBE": -5.0, "ωB97M-V": -6.11}, "agreement": "The slab's 4 methods with dispersion agree on the sign, and span 0.49 eV, or 8% of r²SCAN+rVV10's value. RPBE, without dispersion, has the same sign as r²SCAN+rVV10.", "zero_point_term_to_add_eV": {"r²SCAN+rVV10": 0.06}}, {"quantity": "reaction energy to the lowest product found", "definition": "The same equation's energy, to the lowest product of a separate search over sites and conformers, which a learned potential proposed and DFT relaxed. No path to that product was calculated. This case's series take this value. Its route or site: directly. In it Si45 is bonded to F76, Si48, Si54 and Si30; Si46 is bonded to F75, F72, F73 and Si43; F75 is bonded to Si46; F76 is bonded to Si45.", "eV": {"r²SCAN+rVV10": -7.61, "HSE06-D3(BJ)": -7.32, "rev-vdW-DF2": -7.15, "RPBE": -6.52, "ωB97M-V": -7.75}, "agreement": "The slab's 4 methods with dispersion agree on the sign, and span 0.60 eV, or 8% of r²SCAN+rVV10's value. RPBE, without dispersion, has the same sign as r²SCAN+rVV10."}], "states": {"about": "All of these are r²SCAN+rVV10's, unless a key names another method. An atom's number is its place in the cell, and a bonded neighbour is any atom within about 1.3 times the sum of the covalent radii, which at a saddle can be a mere contact. Energies count from the surface before the step, with any arriving gas far away. Stiff vibrations are the harmonic ones above 1300 cm⁻¹, of the atoms around the reacting bonds alone. Bader's charges are left out where their basins were doubtful, and on a slab with covalent bonds between like atoms, where their signs can mislead. Löwdin's are on another scale, and are too positive by the electrons that their orbitals miss, as their mean shows. A slab's gap and edges are those of the whole thin slab at its k-points, surface states and underside included, so they aren't the material's own. Those points omit Γ, so they can overstate even the slab's gap, and serve only to compare states. Where a molecule has no bound empty level, its LUMO is a state of its box. The dipole is the whole cell's, and is positive where its positive end is on top.", "in_order": [{"state": "the surface before the step", "is": "a minimum", "lengths_Å": {"Si46–Si43": 2.36}, "stiff_vibrations_per_cm": [2053, 2154, 2172], "bonded_neighbours_Å": {"Si43": "Si47 2.34, Si52 2.35, Si46 2.36, Si28 2.38", "Si46": "F73 1.61, F72 1.62, Si45 2.36, Si43 2.36"}, "loewdin_charges_e": {"Si43": -0.06, "Si46": 1.19, "mean of all atoms": 0.04}, "gap_eV": {"r²SCAN+rVV10": 1.48, "HSE06-D3(BJ)": 1.9}, "band_edges_from_the_vacuum_eV": {"r²SCAN+rVV10": {"highest_filled": -5.38, "lowest_empty": -3.9}, "HSE06-D3(BJ)": {"highest_filled": -5.63, "lowest_empty": -3.73}}, "dipole_e_Å": -0.2}, {"state": "the arriving gas", "is": "a molecule of F₂", "lengths_Å": {"F75–F76": 1.4}, "bonded_neighbours_Å": {"F75": "F76 1.40", "F76": "F75 1.40"}, "loewdin_charges_e": {"F75": 0.02, "F76": 0.02, "mean of all atoms": 0.02}, "homo_lumo_gap_eV": {"r²SCAN+rVV10": 4.73, "HSE06-D3(BJ)": 7.19}}, {"state": "the surface after the step", "is": "a minimum", "energy_eV": -5.92, "lengths_Å": {"Si46–F75": 1.72, "Si43–F76": 1.61, "F75–F76": 2.47, "Si46–Si43": 3.24}, "stiff_vibrations_per_cm": [2049, 2112, 2119], "bonded_neighbours_Å": {"Si43": "F76 1.61, F75 1.81, Si47 2.32, Si52 2.33", "Si46": "F73 1.58, F72 1.59, F75 1.72, Si45 2.31", "F75": "Si46 1.72, Si43 1.81", "F76": "Si43 1.61"}, "loewdin_charges_e": {"Si43": 1.02, "Si46": 1.55, "F75": -0.39, "F76": -0.47, "mean of all atoms": 0.04}, "gap_eV": {"r²SCAN+rVV10": 1.39, "HSE06-D3(BJ)": 1.81}, "band_edges_from_the_vacuum_eV": {"r²SCAN+rVV10": {"highest_filled": -5.2, "lowest_empty": -3.81}, "HSE06-D3(BJ)": {"highest_filled": -5.44, "lowest_empty": -3.63}}, "dipole_e_Å": -0.04, "other_bonds_since_the_reactants": "Si43–F75 formed, and Si28–Si43 parted"}]}, "structures": {"about": "Positions in Å of the reacting groups and the atoms that hold them, with the vacuum along +z. The minima and saddles are r²SCAN+rVV10's. The slab is periodic in its plane, so two bonded atoms may be printed a cell apart.", "the surface before the step": "Si28 1.95 5.52 11.48; Si43 1.84 5.53 13.86; Si45 3.78 2.15 13.86; Si46 3.28 4.11 15.09; Si47 1.88 7.76 14.57; Si52 -0.12 4.43 14.54; F72 2.31 3.55 16.25; F73 4.41 4.76 16.03", "the surface after the step": "Si28 1.92 5.57 11.76; Si43 1.43 5.86 15.28; Si45 3.75 2.06 13.79; Si46 3.76 3.62 15.49; Si47 1.84 8.07 14.70; Si52 -0.18 4.28 14.73; F72 2.76 3.16 16.63; F73 5.09 3.93 16.29; F75 3.11 5.21 15.37; F76 1.30 5.93 16.88"}, "notes_on_the_results": {"doubts": ["By the surface after the step, Si28–Si43 parted too. The equation doesn't show that, and the energies include it.", "In the surface after the step F75 bridges Si43 and Si46, which the equation doesn't show."]}, "run_times": ["r²SCAN+rVV10 relaxation, with the learned potential PET-MAD choosing the steps, 7 runs (72 to 76 atoms): 26 to 98 s each on 16 vCPUs (AMD EPYC).", "r²SCAN+rVV10 single point, with a search for lower electronic states, 9 runs (72 to 76 atoms): 39 to 87 s each on 16 vCPUs (AMD EPYC, Intel Xeon).", "search for the lowest product with the learned potential PET-MAD and D3(BJ), 2 runs (74 to 76 atoms): 104 to 205 s each on 16 vCPUs (AMD EPYC, Intel Xeon).", "r²SCAN+rVV10 relaxation of a molecule in the DFT code, with the learned potential PET-MAD choosing the steps, 2 runs (2 atoms): 11 to 16 s each on 8 vCPUs (AMD EPYC).", "r²SCAN+rVV10 single point of a molecule in the DFT code, with a search for lower electronic states, 2 runs (2 atoms): 17 to 18 s each on 8 vCPUs (AMD EPYC).", "relaxations with the learned potential PET-MAD and D3(BJ) (74 atoms): 138 s on 8 vCPUs (AMD EPYC).", "search for the step's paths with the learned potential PET-MAD and D3(BJ), 2 runs (76 atoms): 523 to 1,461 s each on 16 vCPUs (AMD EPYC, Intel Xeon).", "starts for a second search with the learned potential PET-MAD and D3(BJ), 2 runs (76 atoms): 234 to 241 s each on 8 vCPUs (AMD EPYC, Intel Xeon).", "searches for saddles and their ends with a learned potential, and not DFT, 2 runs (76 atoms): 168 to 347 s each on one shared H100.", "rev-vdW-DF2 single point of a molecule in the DFT code, with a search for lower electronic states (2 atoms): 8 s on 8 vCPUs (AMD EPYC).", "RPBE single point of a molecule in the DFT code, with a search for lower electronic states (2 atoms): 5 s on 8 vCPUs (AMD EPYC).", "HSE06-D3(BJ) single point of a molecule in the DFT code, with a search for lower electronic states (2 atoms): 14 s on 8 vCPUs (AMD EPYC).", "ωB97M-V single point of a molecule in the DFT code, with a search for lower electronic states (2 atoms): 33 s on 8 vCPUs (AMD EPYC).", "rev-vdW-DF2 single point, with a search for lower electronic states, 3 runs (74 to 76 atoms): 33 to 92 s each on 16 vCPUs (AMD EPYC, Intel Xeon).", "RPBE single point, with a search for lower electronic states, 3 runs (74 to 76 atoms): 24 to 90 s each on 16 vCPUs (AMD EPYC, Intel Xeon).", "HSE06-D3(BJ) single point, with a search for lower electronic states, 2 runs (74 to 76 atoms): 16 to 18 s each on one H200.", "ωB97M-V single point, with a search for lower electronic states, 2 runs (74 to 76 atoms): 39 to 45 s each on one H200.", "r²SCAN+rVV10 force constants by finite differences in the DFT code, 4 runs (74 to 76 atoms): 547 to 1,080 s each on 16 vCPUs (AMD EPYC, Intel Xeon 6975P-C).", "r²SCAN+rVV10 force constants by finite differences in the DFT code (2 atoms): 20 s on 8 vCPUs (AMD EPYC).", "r²SCAN+rVV10 search for saddles and their ends in the DFT code, with the learned potential PET-MAD choosing the steps (76 atoms): 328 s on 16 vCPUs (AMD EPYC).", "rev-vdW-DF2 single points on 2 structures in the DFT code, with a search for lower electronic states (76 atoms): 141 s on 16 vCPUs (AMD EPYC).", "RPBE single points on 2 structures in the DFT code, with a search for lower electronic states (76 atoms): 95 s on 16 vCPUs (AMD EPYC).", "HSE06-D3(BJ) single points on 2 structures in the DFT code, with a search for lower electronic states (76 atoms): 34 s on one H200.", "single points of a molecule or a capped cluster in HSE06-D3(BJ), ωB97M-V, r²SCAN+rVV10, in a triple-zeta basis, in the DFT code, 3 runs (2 to 35 atoms): 4 to 39 s each on 8 vCPUs (AMD EPYC).", "search for open lines to the bond with the learned potential PET-MAD and D3(BJ) (76 atoms): 409 s on 16 vCPUs (Intel Xeon).", "search for an intact product with the learned potential PET-MAD and D3(BJ) (76 atoms): 389 s on 16 vCPUs (AMD EPYC).", "HSE06-D3(BJ) single point, with a search for lower electronic states (76 atoms): 710 s on 16 vCPUs (AMD EPYC 9755).", "ωB97M-V single point, with a search for lower electronic states (76 atoms): 4,012 s on 16 vCPUs (Intel Xeon)."]}